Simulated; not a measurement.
{"formula": "CaAu2O4", "space_group": "I4_1/a", "property": "lattice thermal conductivity", "of": {"temperature_K": 600}, "method": {"name": "the phonons' Boltzmann equation with three-phonon, four-phonon and isotope scattering, and wave-like tunnelling between branches, on forces from r²SCAN", "program": "The DFT code, phono3py 4.13 and FourPhonon 1.3, with our own scripts for the force constants", "known_error": "In our test of r²SCAN near 300 K on 44 crystals that are bonded in three dimensions, it lay typically 13% above single crystals' measured values and 50% above polycrystals', and one in ten was off by a factor of 2."}, "notes": ["The conductivity is a mean over directions, for the perfect lattice as it is at 0 K, whether or not that survives to this temperature.", "The force constants were fitted to the forces in 100 randomly displaced supercells, with Born charges found by perturbation theory with r²SCAN.", "The strongest bonds set the cubic forces' share, which says little of a loosely held atom.", "The carriers' medians are weighted by the heat that each mode carries, and that of the free path needn't be the product of the other two. These medians follow whichever modes still carry the heat, so more scattering can raise them.", "Branches are counted from the lowest at each wavevector.", "The phonons' mesh has 490 wavevectors, and a listed mode's share of the heat is that of all its equivalent wavevectors together. The modes nearest Γ also stand for the longer waves that the mesh misses, so their shares, and those of the lowest frequencies, depend on the mesh.", "Tunnelling between branches is in the conductivity, and is left out of the shares of the heat and of the medians.", "The grains' walls are taken to scatter every phonon. The values by axis within one grain have the bulk crystal's tunnelling.", "Wavevectors q are in the reciprocal axes of the conventional cell.", "The values leave out spin–orbit coupling.", "The remaining notes are on the crystal's structure and ground state.", "The measured crystal that matches it was made under high pressure, and may be only metastable at normal pressure.", "In our tests on compounds of Rh, Ir, Pd, Pt or Au with oxygen or a halogen, the gap in r²SCAN was typically 30 to 50% narrower than HSE06's, which may itself be too wide.", "With spin–orbit coupling a gap in r²SCAN is usually too narrow, so it needn't be nearer the real one than the gap without."], "structure": {"origin_choice": 2, "cell": {"a": 6.012, "c": 10.07}, "sites": [["Ca", "4a", 0, 0.25, 0.125], ["Au", "8d", 0, 0, 0.5], ["O", "16f", 0.1564, 0.0445, 0.3256]], "relaxed_in": "r²SCAN", "starting_structure": "a measured one from the Crystallography Open Database"}, "values": {"conductivity_W_per_m_K": 5.4, "conductivity_by_axis_W_per_m_K": {"a": 5.2, "b": 5.2, "c": 5.8}, "isotopically_pure_conductivity_W_per_m_K": 5.4, "conductivity_in_100_nm_grains_W_per_m_K": 3.7, "conductivity_by_axis_within_one_100_nm_grain_W_per_m_K": {"a": 3.5, "b": 3.5, "c": 4.1}, "frequency_below_which_heat_is_carried_in_100_nm_grains_cm-1": {"50%": 67, "90%": 182}, "percent_of_heat_by_the_lowest_three_branches_in_100_nm_grains": 70, "lattice_thermal_diffusivity_mm2_per_s": 1.8, "isochoric_heat_capacity_MJ_per_m3_K": 2.97, "heat_carriers": {"median_free_path_nm": 31, "median_speed_km_per_s": 2.5, "median_lifetime_ps": 12, "percent_of_heat_capacity_that_carries_half_the_heat": 1.0}, "frequency_below_which_heat_is_carried_cm-1": {"50%": 50, "90%": 138}, "percent_of_heat_by_frequency_cm-1": {"0 to 25": 16, "25 to 50": 34, "50 to 75": 22, "75 to 100": 11, "100 to 125": 7, "125 to 150": 3, "150 to 175": 2, "175 to 200": 2, "200 to 225": 1, "over 225": 5}, "percent_of_heat_by_branch": {"1": 34, "2": 26, "3": 19, "4": 2, "5": 2, "6": 3, "7 to 42": 14}, "modes_that_carry_the_most_heat": [{"branch": 2, "at": "q = (1/7, 0, 0)", "equivalent_wavevectors": 4, "frequency_cm-1": 20, "speed_km_per_s": 2.5, "lifetime_ps": 120, "percent_of_heat": 5.5}, {"branch": 3, "at": "q = (1/7, 0, 1/5)", "equivalent_wavevectors": 8, "frequency_cm-1": 47, "speed_km_per_s": 4.4, "lifetime_ps": 15, "percent_of_heat": 3.4}, {"branch": 3, "at": "q = (1/7, 0, 0)", "equivalent_wavevectors": 4, "frequency_cm-1": 34, "speed_km_per_s": 4.2, "lifetime_ps": 24, "percent_of_heat": 3.1}, {"branch": 1, "at": "q = (1/7, 0, 1/5)", "equivalent_wavevectors": 8, "frequency_cm-1": 23, "speed_km_per_s": 2.5, "lifetime_ps": 40, "percent_of_heat": 3.0}, {"branch": 1, "at": "q = (1/7, 0, 0)", "equivalent_wavevectors": 4, "frequency_cm-1": 17, "speed_km_per_s": 2.8, "lifetime_ps": 50, "percent_of_heat": 2.8}, {"branch": 1, "at": "q = (1/7, 1/7, 1/5)", "equivalent_wavevectors": 8, "frequency_cm-1": 30, "speed_km_per_s": 2.5, "lifetime_ps": 40, "percent_of_heat": 2.7}, {"branch": 2, "at": "q = (0, 0, 1/5)", "equivalent_wavevectors": 2, "frequency_cm-1": 17, "speed_km_per_s": 2.5, "lifetime_ps": 130, "percent_of_heat": 2.3}, {"branch": 1, "at": "q = (0, 0, 1/5)", "equivalent_wavevectors": 2, "frequency_cm-1": 17, "speed_km_per_s": 2.5, "lifetime_ps": 130, "percent_of_heat": 2.3}], "heat_capacity_weighted_anharmonic_linewidth_percent_of_frequency": 2.3, "cubic_forces_at_classical_thermal_displacements_percent_of_harmonic": 20, "four_phonon_percent_of_heat_carrying_phonons_scattering": 8, "tunnelling_percent_of_conductivity": 6}, "ground_state": {"method": "r²SCAN", "program": "dft", "energy_above_hull_meV_per_atom": 0, "magnetic_order": "none"}, "notes_on_the_results": {"notes": ["The conductivity would be 9% higher without four-phonon scattering, and unchanged in the relaxation-time approximation.", "Our own correction for the longest sound waves, which phono3py's mesh samples poorly, gives 13% of the conductivity.", "Tunnelling isn't calculated again for the mean values without four-phonon scattering, with one isotope of each element and in grains, but is held at 0.30 W/(m K).", "By the fitted force constants, the lowest optical mode at Γ is 106 cm⁻¹, moving the atoms mostly perpendicular to c, with 90% of its kinetic energy on Au and 10% on O; and the lowest mode of the waves that double the cell, at q = (1/2, 0, 1/2), is 70 cm⁻¹, with 89% of its kinetic energy on Au and 10% on O.", "A separate calculation of its harmonic spectrum, by frozen waves, found no imaginary mode at its own wavevectors."]}, "run_times": {"this_property": ["Drawing of randomly displaced supercells: 2 s on 4 vCPUs (Intel Xeon).", "r²SCAN single point, 82 runs: from 14 s (56 atoms, 2 k-points) to 43 s (70 atoms, 4 k-points) on 4 vCPUs (AMD EPYC), summing to 39 min.", "r²SCAN single point, 22 runs: from 11 s (56 atoms, 2×2×2 k-mesh) to 27 s (70 atoms, 9 k-points) on 16 vCPUs (AMD EPYC), summing to 5.6 min.", "r²SCAN DFPT permittivity and Born charges with their ground state (14 atoms, 75 k-points, further k-points of its own for the field's response): 10 s on 16 vCPUs (AMD EPYC).", "phono3py and FourPhonon, phonon Boltzmann transport with three-phonon scattering and randomly sampled four-phonon processes, after a fit of force constants to given forces (14 atoms, 490 three-phonon q-points): 4.7 min on 16 vCPUs (Intel Xeon).", "Together these used 5.4 vCPU-hours."]}}